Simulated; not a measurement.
{"material": "amorphous TiO₂ on SiGe", "family": "amorphous insulators on silicon, germanium and other cubic channels", "design": {"channel": "SiGe", "host": "Ti", "guest": null, "share": 0.2, "nitrogen": 0}, "what": "one periodic stack of amorphous TiO₂ and SiGe(001), with two interfaces", "formula": "Ti40Ge44O96Si44", "method": "A stack is periodic, with two abrupt interfaces on SiGe(001), and has no native oxide, interlayer, hydrogen or fixed charge. The insulator has just enough extra anions to take the electrons of the faces' cut bonds. The channel is an unstrained, ordered cell of eight atoms, and not a random alloy. The insulator was melted and quenched between the faces by the learned potential PET-MAD, with every mass set to 25 u, under restraints that keep the channel whole, its back bonds free of anions, the anions apart and the film unpolarised. Then r²SCAN relaxed it for up to about eight steps at one k-point, with the channel's inner planes held, and lined up the two sides by the potentials at their atoms. The insulator's edges are medians over 6 cells of the glass alone, which PET-MAD quenched and r²SCAN relaxed. They are from PBE0 with 1/ε∞ of exact exchange, in one snapshot of PET-MAD's zero-point and 300 K vibrations. The channel's edges are HSE06's at r²SCAN's lattice, with the valence edge raised as spin–orbit coupling raises r²SCAN's. The code is our DFT code, but for the channel's lattice and spin–orbit shift and the glass's ε∞, which are VASP's.", "check_against_measurements": {"summary": "This method failed its check, against internal photoemission from one group on 12 channels and photoemission from seven groups on silicon. Between channels, a change in the insulator's conduction edge over the channel's valence edge was 0.68 eV off (root mean square), where 0.5 was allowed and predicting no change gives 0.70. A change of insulator was 0.69 eV off for electrons, against 0.64, and 0.87 for holes, against 0.92. Without silica, both were about twice as far off as predicting no change. Against internal photoemission, the conduction edges of insulators other than silica lay 0.5 eV too low on silicon, on average, and 0.5 eV too high on germanium. Barriers for holes were 0.7 eV too high on average, and Al₂O₃'s and HfO₂'s on silicon 0.9 to 2.3 eV too high. Nine of the alloy channels weren't compared, SiGe among them. The channel's gap, which the barrier for electrons subtracts, is unchecked, as are the density, the permittivity and the bonds.", "properties": {}}, "caveats": ["The potential feels no long-range field, and it sets where the ions near the interface end up, and so the interface's dipole. Melting eight pairs again in r²SCAN moved their mean barriers by up to 0.7 eV, and the standard errors leave that out.", "A stack has a gap if r²SCAN gives it over 0.3 eV at its one k-point. The others are averaged in, and the mean is unsound if they are the majority.", "By our own rule, a cell is partly crystallised if its cations' strongest Bragg peak is over half a perfect crystal's. Glassy ones have 0.15 to 0.4 of it, and some lie between.", "The hybrid's gaps of these glasses can miss those of real films by about 2 eV either way. Silica's is 9.9 eV against a measured 8.9 (Afanas'ev and Stesmans, 2000)."], "this_stack": {"electron_barrier_ev": 0.272, "hole_barrier_ev": 3.508, "r2scan_gap_at_one_k_point_ev": 0.424}, "mean_of_all_stacks": {"electron_barrier_ev": 0.527, "hole_barrier_ev": 3.253, "percent_with_a_gap": 90.0}, "partly_crystallised": false, "strongest_bragg_peak_of_the_cations": 0.204, "mean_atom_of_the_channel_faces": {"bonds_to_insulator_anions": 2.125, "bonds_to_insulator_cations": 0.0, "bonds_along_the_face": 0.0, "share_with_under_four_bonds": 0.0}, "largest_force_left_ev_angstrom": 0.122, "quench_ps": 13.8, "structure_from_learned_potential": {"lattice_angstrom": [[11.106, 0.0, 0.0], [0.0, 11.106, 0.0], [0.0, 0.0, 32.529]], "sites_fractional": [["Si", 0.0318, 0.02, 0.4243], ["Ge", 0.227, 0.2371, 0.4184], ["Si", 0.9788, 0.449, 0.4362], ["Ge", 0.2581, 0.7694, 0.4239], ["Si", 0.4652, 0.9791, 0.4259], ["Ge", 0.7463, 0.2614, 0.4278], ["Si", 0.5305, 0.5166, 0.4267], ["Ge", 0.7258, 0.7387, 0.4244], ["Si", 0.1053, 0.375, 0.3819], ["Ge", 0.3785, 0.1233, 0.3812], ["Si", 0.1222, 0.8793, 0.3803], ["Ge", 0.3785, 0.619, 0.3866], ["Si", 0.6223, 0.3792, 0.3817], ["Ge", 0.8739, 0.1201, 0.3871], ["Si", 0.6092, 0.8762, 0.3834], ["Ge", 0.89, 0.6195, 0.392], ["Si", 0.9933, 0.2439, 0.3409], ["Ge", 0.2482, 0.0018, 0.3391], ["Si", 0.0004, 0.7458, 0.343], ["Ge", 0.2436, 0.4999, 0.3432], ["Si", 0.5033, 0.2508, 0.341], ["Ge", 0.7439, 0.9989, 0.3431], ["Si", 0.4967, 0.7455, 0.3413], ["Ge", 0.7558, 0.5057, 0.3431], ["Si", 0.1223, 0.125, 0.2987], ["Ge", 0.3778, 0.375, 0.2987], ["Si", 0.1223, 0.625, 0.2987], ["Ge", 0.3778, 0.875, 0.2987], ["Si", 0.6223, 0.125, 0.2987], ["Ge", 0.8778, 0.375, 0.2987], ["Si", 0.6223, 0.625, 0.2987], ["Ge", 0.8778, 0.875, 0.2987], ["Si", 0.0027, 0.0, 0.2561], ["Ge", 0.2472, 0.25, 0.2561], ["Si", 0.0027, 0.5, 0.2561], ["Ge", 0.2472, 0.75, 0.2561], ["Si", 0.5027, 0.0, 0.2561], ["Ge", 0.7472, 0.25, 0.2561], ["Si", 0.5027, 0.5, 0.2561], ["Ge", 0.7472, 0.75, 0.2561], ["Si", 0.1223, 0.375, 0.2134], ["Ge", 0.3778, 0.125, 0.2134], ["Si", 0.1223, 0.875, 0.2134], ["Ge", 0.3778, 0.625, 0.2134], ["Si", 0.6223, 0.375, 0.2134], ["Ge", 0.8778, 0.125, 0.2134], ["Si", 0.6223, 0.875, 0.2134], ["Ge", 0.8778, 0.625, 0.2134], ["Si", 0.0027, 0.25, 0.1707], ["Ge", 0.2472, 0.0, 0.1707], ["Si", 0.0027, 0.75, 0.1707], ["Ge", 0.2472, 0.5, 0.1707], ["Si", 0.5027, 0.25, 0.1707], ["Ge", 0.7472, 0.0, 0.1707], ["Si", 0.5027, 0.75, 0.1707], ["Ge", 0.7472, 0.5, 0.1707], ["Si", 0.1223, 0.125, 0.128], ["Ge", 0.3778, 0.375, 0.128], ["Si", 0.1223, 0.625, 0.128], ["Ge", 0.3778, 0.875, 0.128], ["Si", 0.6223, 0.125, 0.128], ["Ge", 0.8778, 0.375, 0.128], ["Si", 0.6223, 0.625, 0.128], ["Ge", 0.8778, 0.875, 0.128], ["Si", 0.0078, 0.0034, 0.0868], ["Ge", 0.2489, 0.2458, 0.0827], ["Si", 0.011, 0.4944, 0.0846], ["Ge", 0.2465, 0.7502, 0.0821], ["Si", 0.5024, 0.0019, 0.0873], ["Ge", 0.7415, 0.2527, 0.0835], ["Si", 0.5056, 0.4999, 0.0822], ["Ge", 0.7482, 0.7437, 0.0862], ["Si", 0.12, 0.3675, 0.0374], ["Ge", 0.4054, 0.1431, 0.0425], ["Si", 0.1267, 0.8933, 0.0405], ["Ge", 0.3847, 0.6275, 0.0381], ["Si", 0.619, 0.3726, 0.035], ["Ge", 0.8869, 0.1311, 0.0463], ["Si", 0.606, 0.8608, 0.0481], ["Ge", 0.8897, 0.6248, 0.0448], ["Si", 0.9698, 0.2645, 0.9951], ["Ge", 0.2838, 0.0088, 0.9984], ["Si", 0.9808, 0.7806, 0.005], ["Ge", 0.2723, 0.4724, 0.9951], ["Si", 0.4942, 0.2857, 0.9789], ["Ge", 0.7639, 0.9746, 0.0164], ["Si", 0.4674, 0.7717, 0.9863], ["Ge", 0.7805, 0.4916, 0.9972], ["O", 0.7238, 0.1213, 0.6151], ["O", 0.2395, 0.3547, 0.5481], ["O", 0.0071, 0.1773, 0.9572], ["O", 0.3816, 0.8885, 0.9808], ["O", 0.7399, 0.9202, 0.9062], ["O", 0.1625, 0.9854, 0.7621], ["Ti", 0.8555, 0.6487, 0.7787], ["O", 0.1977, 0.7596, 0.735], ["O", 0.9013, 0.1334, 0.8773], ["O", 0.5867, 0.9505, 0.7403], ["O", 0.8961, 0.7499, 0.9005], ["Ti", 0.7407, 0.7688, 0.9411], ["O", 0.2418, 0.7842, 0.5615], ["O", 0.9563, 0.5064, 0.6572], ["O", 0.9696, 0.1625, 0.7701], ["O", 0.8196, 0.5939, 0.5896], ["O", 0.762, 0.138, 0.8138], ["O", 0.5737, 0.449, 0.7618], ["O", 0.1274, 0.1227, 0.4378], ["Ti", 0.7903, 0.5661, 0.8892], ["O", 0.5015, 0.0603, 0.4649], ["Ti", 0.2232, 0.6701, 0.5221], ["O", 0.4266, 0.6807, 0.9488], ["O", 0.5056, 0.2093, 0.7587], ["O", 0.6237, 0.6214, 0.4406], ["O", 0.1441, 0.9904, 0.6065], ["O", 0.5889, 0.2977, 0.8327], ["O", 0.0571, 0.731, 0.9657], ["O", 0.8787, 0.3707, 0.9799], ["O", 0.2446, 0.525, 0.9439], ["Ti", 0.4178, 0.4809, 0.6706], ["O", 0.776, 0.3019, 0.7345], ["Ti", 0.0893, 0.4268, 0.5362], ["O", 0.1908, 0.8232, 0.8106], ["Ti", 0.1495, 0.6456, 0.8298], ["Ti", 0.6512, 0.0589, 0.9248], ["O", 0.4872, 0.678, 0.7848], ["Ti", 0.8783, 0.4566, 0.6116], ["O", 0.4149, 0.2353, 0.8771], ["O", 0.0107, 0.7015, 0.8037], ["Ti", 0.7224, 0.0102, 0.5753], ["Ti", 0.0477, 0.0603, 0.7332], ["O", 0.6071, 0.1712, 0.6892], ["O", 0.1832, 0.6042, 0.6789], ["Ti", 0.0432, 0.1173, 0.9059], ["O", 0.7252, 0.7411, 0.7603], ["Ti", 0.4278, 0.5171, 0.7746], ["O", 0.7571, 0.3614, 0.6269], ["Ti", 0.1569, 0.8347, 0.6067], ["O", 0.4209, 0.6369, 0.6566], ["Ti", 0.7675, 0.8202, 0.8563], ["O", 0.3675, 0.3882, 0.8045], ["Ti", 0.8735, 0.7478, 0.5866], ["O", 0.5895, 0.0531, 0.5453], ["O", 0.4975, 0.1539, 0.9528], ["O", 0.9742, 0.3841, 0.5716], ["Ti", 0.4284, 0.2462, 0.8133], ["O", 0.171, 0.6898, 0.8852], ["O", 0.7724, 0.5907, 0.9515], ["O", 0.0858, 0.0576, 0.839], ["O", 0.9352, 0.4885, 0.8939], ["O", 0.3162, 0.99, 0.8687], ["O", 0.556, 0.3719, 0.9431], ["Ti", 0.3561, 0.2902, 0.5913], ["O", 0.8011, 0.6601, 0.8359], ["Ti", 0.0512, 0.7862, 0.9133], ["O", 0.9285, 0.7785, 0.5348], ["Ti", 0.3392, 0.615, 0.9093], ["Ti", 0.5052, 0.0783, 0.7198], ["O", 0.8569, 0.3722, 0.441], ["O", 0.0075, 0.7717, 0.6168], ["O", 0.6823, 0.1946, 0.8972], ["Ti", 0.3058, 0.7242, 0.6857], ["O", 0.3643, 0.5014, 0.7239], ["O", 0.4098, 0.7871, 0.7249], ["Ti", 0.3319, 0.7684, 0.7759], ["O", 0.1899, 0.7279, 0.4705], ["O", 0.9023, 0.328, 0.8268], ["O", 0.3975, 0.7458, 0.8701], ["O", 0.5187, 0.2702, 0.6035], ["Ti", 0.558, 0.1583, 0.5052], ["O", 0.5598, 0.3932, 0.6797], ["Ti", 0.6137, 0.3228, 0.7299], ["O", 0.2586, 0.8533, 0.6533], ["Ti", 0.4548, 0.8821, 0.8569], ["O", 0.4088, 0.9015, 0.8003], ["O", 0.4848, 0.4354, 0.4641], ["O", 0.1156, 0.4852, 0.8348], ["O", 0.9666, 0.9202, 0.7336], ["O", 0.3751, 0.0514, 0.6887], ["O", 0.7514, 0.8572, 0.5938], ["Ti", 0.5882, 0.8149, 0.7724], ["O", 0.4474, 0.2692, 0.5273], ["Ti", 0.9089, 0.3421, 0.764], ["O", 0.6991, 0.4374, 0.8775], ["O", 0.7166, 0.0636, 0.9742], ["Ti", 0.3611, 0.3912, 0.4999], ["O", 0.8566, 0.8516, 0.9864], ["O", 0.8392, 0.4958, 0.7736], ["O", 0.6067, 0.798, 0.9696], ["Ti", 0.9156, 0.0738, 0.8233], ["O", 0.874, 0.9156, 0.8261], ["O", 0.1075, 0.2613, 0.8865], ["Ti", 0.2265, 0.0046, 0.819], ["O", 0.0458, 0.4479, 0.48], ["O", 0.3574, 0.3369, 0.9829], ["O", 0.6208, 0.8586, 0.8293], ["Ti", 0.0427, 0.5512, 0.7011], ["Ti", 0.2406, 0.0471, 0.652], ["O", 0.2704, 0.3154, 0.463], ["O", 0.5114, 0.9856, 0.9012], ["O", 0.0269, 0.4084, 0.7336], ["Ti", 0.8745, 0.8924, 0.5002], ["Ti", 0.0705, 0.8159, 0.7619], ["O", 0.6836, 0.2243, 0.4767], ["O", 0.1043, 0.5824, 0.547], ["O", 0.7576, 0.8221, 0.4696], ["O", 0.2587, 0.0789, 0.9474], ["O", 0.0629, 0.9457, 0.9129], ["Ti", 0.7433, 0.2582, 0.8492], ["O", 0.12, 0.1009, 0.6842], ["O", 0.9704, 0.6744, 0.7315], ["O", 0.4336, 0.4999, 0.8833], ["O", 0.3348, 0.4057, 0.6297], ["O", 0.6745, 0.7049, 0.8949], ["Ti", 0.3824, 0.0994, 0.9108], ["Ti", 0.6419, 0.25, 0.6372], ["O", 0.9851, 0.9481, 0.464], ["O", 0.8298, 0.0169, 0.5328], ["O", 0.279, 0.6141, 0.7963], ["O", 0.3692, 0.8782, 0.44], ["Ti", 0.0227, 0.3847, 0.8634], ["Ti", 0.5337, 0.375, 0.8883], ["O", 0.3104, 0.138, 0.8034], ["O", 0.2941, 0.164, 0.6162], ["O", 0.3322, 0.5529, 0.5132]]}, "structure_after_r2scan": {"lattice_angstrom": [[11.106, 0.0, 0.0], [0.0, 11.106, 0.0], [0.0, 0.0, 32.529]], "sites_fractional": [["Si", 0.0346, 0.0191, 0.4232], ["Ge", 0.2269, 0.2338, 0.4191], ["Si", 0.9811, 0.4517, 0.4356], ["Ge", 0.2604, 0.7709, 0.4238], ["Si", 0.4654, 0.9776, 0.4258], ["Ge", 0.7535, 0.2649, 0.4277], ["Si", 0.533, 0.5166, 0.4266], ["Ge", 0.7254, 0.7368, 0.4254], ["Si", 0.1081, 0.3727, 0.3828], ["Ge", 0.3798, 0.1245, 0.382], ["Si", 0.1251, 0.8781, 0.3801], ["Ge", 0.3789, 0.6193, 0.3876], ["Si", 0.6251, 0.3781, 0.3823], ["Ge", 0.8753, 0.1205, 0.3875], ["Si", 0.6114, 0.8743, 0.3845], ["Ge", 0.8904, 0.6213, 0.3932], ["Si", 0.9943, 0.2446, 0.3408], ["Ge", 0.2498, 0.0026, 0.3389], ["Si", 0.0004, 0.7461, 0.3428], ["Ge", 0.2445, 0.4993, 0.3431], ["Si", 0.5042, 0.2515, 0.3409], ["Ge", 0.744, 0.9982, 0.3431], ["Si", 0.4971, 0.7459, 0.3416], ["Ge", 0.7569, 0.5055, 0.3431], ["Si", 0.1223, 0.125, 0.2987], ["Ge", 0.3778, 0.375, 0.2987], ["Si", 0.1223, 0.625, 0.2987], ["Ge", 0.3778, 0.875, 0.2987], ["Si", 0.6223, 0.125, 0.2987], ["Ge", 0.8778, 0.375, 0.2987], ["Si", 0.6223, 0.625, 0.2987], ["Ge", 0.8778, 0.875, 0.2987], ["Si", 0.0027, 0.0, 0.2561], ["Ge", 0.2472, 0.25, 0.2561], ["Si", 0.0027, 0.5, 0.2561], ["Ge", 0.2472, 0.75, 0.2561], ["Si", 0.5027, 0.0, 0.2561], ["Ge", 0.7472, 0.25, 0.2561], ["Si", 0.5027, 0.5, 0.2561], ["Ge", 0.7472, 0.75, 0.2561], ["Si", 0.1223, 0.375, 0.2134], ["Ge", 0.3778, 0.125, 0.2134], ["Si", 0.1223, 0.875, 0.2134], ["Ge", 0.3778, 0.625, 0.2134], ["Si", 0.6223, 0.375, 0.2134], ["Ge", 0.8778, 0.125, 0.2134], ["Si", 0.6223, 0.875, 0.2134], ["Ge", 0.8778, 0.625, 0.2134], ["Si", 0.0027, 0.25, 0.1707], ["Ge", 0.2472, 0.0, 0.1707], ["Si", 0.0027, 0.75, 0.1707], ["Ge", 0.2472, 0.5, 0.1707], ["Si", 0.5027, 0.25, 0.1707], ["Ge", 0.7472, 0.0, 0.1707], ["Si", 0.5027, 0.75, 0.1707], ["Ge", 0.7472, 0.5, 0.1707], ["Si", 0.1223, 0.125, 0.128], ["Ge", 0.3778, 0.375, 0.128], ["Si", 0.1223, 0.625, 0.128], ["Ge", 0.3778, 0.875, 0.128], ["Si", 0.6223, 0.125, 0.128], ["Ge", 0.8778, 0.375, 0.128], ["Si", 0.6223, 0.625, 0.128], ["Ge", 0.8778, 0.875, 0.128], ["Si", 0.0074, 0.0037, 0.0873], ["Ge", 0.2488, 0.2463, 0.083], ["Si", 0.0092, 0.4953, 0.085], ["Ge", 0.2469, 0.749, 0.0826], ["Si", 0.5009, 0.0028, 0.0871], ["Ge", 0.741, 0.2532, 0.084], ["Si", 0.5047, 0.4999, 0.0824], ["Ge", 0.7459, 0.7459, 0.0865], ["Si", 0.1191, 0.3677, 0.0383], ["Ge", 0.4022, 0.1412, 0.0413], ["Si", 0.1257, 0.8917, 0.0413], ["Ge", 0.3831, 0.626, 0.0382], ["Si", 0.6189, 0.3729, 0.035], ["Ge", 0.8853, 0.1297, 0.0468], ["Si", 0.6034, 0.8616, 0.0473], ["Ge", 0.8879, 0.6264, 0.0452], ["Si", 0.9702, 0.2644, 0.9975], ["Ge", 0.2831, 0.0022, 0.9994], ["Si", 0.9802, 0.7805, 0.006], ["Ge", 0.2713, 0.4709, 0.9969], ["Si", 0.4914, 0.2783, 0.9825], ["Ge", 0.7619, 0.9747, 0.0174], ["Si", 0.4726, 0.7716, 0.9902], ["Ge", 0.7814, 0.4906, 0.9986], ["O", 0.7388, 0.1146, 0.6144], ["O", 0.2456, 0.3529, 0.5492], ["O", 0.0087, 0.1765, 0.9592], ["O", 0.3802, 0.8833, 0.9814], ["O", 0.7417, 0.9173, 0.9058], ["O", 0.1621, 0.9855, 0.7623], ["Ti", 0.8594, 0.6431, 0.7793], ["O", 0.1981, 0.7575, 0.7346], ["O", 0.9055, 0.1294, 0.8789], ["O", 0.5889, 0.9497, 0.7413], ["O", 0.8999, 0.7505, 0.9006], ["Ti", 0.744, 0.7672, 0.942], ["O", 0.2485, 0.7807, 0.5613], ["O", 0.9599, 0.5004, 0.6558], ["O", 0.9709, 0.1587, 0.7695], ["O", 0.8286, 0.5908, 0.587], ["O", 0.7657, 0.1349, 0.8147], ["O", 0.5783, 0.4446, 0.7625], ["O", 0.1292, 0.1195, 0.4397], ["Ti", 0.7898, 0.5622, 0.8898], ["O", 0.503, 0.0585, 0.4654], ["Ti", 0.2241, 0.6676, 0.5212], ["O", 0.4324, 0.6755, 0.9518], ["O", 0.5082, 0.2074, 0.7569], ["O", 0.625, 0.6199, 0.443], ["O", 0.1503, 0.99, 0.6052], ["O", 0.5905, 0.292, 0.8326], ["O", 0.0558, 0.7316, 0.9662], ["O", 0.878, 0.3687, 0.9814], ["O", 0.2436, 0.5276, 0.9457], ["Ti", 0.4262, 0.478, 0.6693], ["O", 0.7791, 0.2996, 0.7346], ["Ti", 0.096, 0.4245, 0.5349], ["O", 0.1941, 0.8224, 0.8101], ["Ti", 0.1534, 0.6442, 0.8303], ["Ti", 0.652, 0.0553, 0.9255], ["O", 0.4926, 0.6744, 0.7829], ["Ti", 0.8849, 0.453, 0.6087], ["O", 0.4173, 0.2316, 0.8772], ["O", 0.0147, 0.6997, 0.8034], ["Ti", 0.7341, 0.0075, 0.5726], ["Ti", 0.0483, 0.0569, 0.7322], ["O", 0.6149, 0.1681, 0.6882], ["O", 0.1843, 0.5988, 0.6801], ["Ti", 0.0465, 0.1174, 0.9084], ["O", 0.7311, 0.7403, 0.7619], ["Ti", 0.4316, 0.513, 0.7734], ["O", 0.7618, 0.3601, 0.6245], ["Ti", 0.1607, 0.8334, 0.6048], ["O", 0.4232, 0.6345, 0.6562], ["Ti", 0.7731, 0.8167, 0.8571], ["O", 0.3702, 0.3864, 0.8043], ["Ti", 0.8811, 0.745, 0.5831], ["O", 0.5999, 0.0529, 0.5446], ["O", 0.4974, 0.1468, 0.9538], ["O", 0.9805, 0.3771, 0.5701], ["Ti", 0.4329, 0.2443, 0.8129], ["O", 0.1726, 0.6894, 0.8852], ["O", 0.7728, 0.5887, 0.9513], ["O", 0.0916, 0.0609, 0.8398], ["O", 0.936, 0.4845, 0.8943], ["O", 0.3196, 0.9851, 0.8682], ["O", 0.5546, 0.3604, 0.9441], ["Ti", 0.3643, 0.2855, 0.5893], ["O", 0.8085, 0.6564, 0.8364], ["Ti", 0.0542, 0.7857, 0.9139], ["O", 0.9425, 0.7747, 0.5326], ["Ti", 0.3442, 0.6137, 0.9125], ["Ti", 0.511, 0.0764, 0.7184], ["O", 0.8595, 0.3759, 0.4442], ["O", 0.0111, 0.7718, 0.6156], ["O", 0.6836, 0.1912, 0.8972], ["Ti", 0.3058, 0.7195, 0.6846], ["O", 0.3684, 0.4941, 0.7228], ["O", 0.4092, 0.7828, 0.7236], ["Ti", 0.3354, 0.7654, 0.7749], ["O", 0.1901, 0.727, 0.4706], ["O", 0.9083, 0.321, 0.8273], ["O", 0.4028, 0.7431, 0.8722], ["O", 0.5263, 0.2572, 0.6039], ["Ti", 0.5631, 0.1573, 0.5042], ["O", 0.5688, 0.3933, 0.6793], ["Ti", 0.6176, 0.321, 0.7288], ["O", 0.2588, 0.85, 0.6525], ["Ti", 0.459, 0.878, 0.8575], ["O", 0.4135, 0.8941, 0.8002], ["O", 0.4883, 0.434, 0.4646], ["O", 0.117, 0.4851, 0.8347], ["O", 0.9692, 0.9156, 0.7326], ["O", 0.3801, 0.0475, 0.688], ["O", 0.7572, 0.852, 0.5898], ["Ti", 0.5927, 0.8134, 0.7732], ["O", 0.4525, 0.268, 0.5286], ["Ti", 0.9123, 0.337, 0.7645], ["O", 0.6983, 0.433, 0.8782], ["O", 0.7232, 0.0627, 0.9734], ["Ti", 0.3663, 0.3885, 0.4994], ["O", 0.855, 0.8494, 0.9874], ["O", 0.8416, 0.4891, 0.776], ["O", 0.6081, 0.7985, 0.9674], ["Ti", 0.9205, 0.0734, 0.8246], ["O", 0.8803, 0.9155, 0.8275], ["O", 0.1086, 0.2624, 0.8886], ["Ti", 0.2293, 0.0031, 0.8193], ["O", 0.0524, 0.4521, 0.4794], ["O", 0.3563, 0.3375, 0.9832], ["O", 0.6244, 0.8549, 0.8299], ["Ti", 0.0427, 0.5442, 0.7005], ["Ti", 0.2448, 0.0443, 0.6507], ["O", 0.2723, 0.3094, 0.4649], ["O", 0.5123, 0.9809, 0.9018], ["O", 0.0296, 0.4031, 0.7338], ["Ti", 0.8808, 0.8894, 0.4989], ["Ti", 0.0735, 0.8148, 0.7617], ["O", 0.6876, 0.2225, 0.4764], ["O", 0.1088, 0.5781, 0.5486], ["O", 0.759, 0.8198, 0.4714], ["O", 0.2603, 0.0748, 0.9475], ["O", 0.0659, 0.9454, 0.9139], ["Ti", 0.7443, 0.2553, 0.8499], ["O", 0.1251, 0.0957, 0.6838], ["O", 0.9715, 0.665, 0.7314], ["O", 0.4345, 0.4959, 0.886], ["O", 0.3471, 0.4024, 0.6285], ["O", 0.6802, 0.7015, 0.8941], ["Ti", 0.3843, 0.0961, 0.9115], ["Ti", 0.6538, 0.241, 0.6353], ["O", 0.9894, 0.9421, 0.4625], ["O", 0.8427, 0.018, 0.5316], ["O", 0.2848, 0.6132, 0.7968], ["O", 0.3686, 0.8797, 0.4419], ["Ti", 0.0254, 0.3832, 0.8639], ["Ti", 0.5336, 0.3699, 0.8902], ["O", 0.3168, 0.1342, 0.8034], ["O", 0.2993, 0.1631, 0.6159], ["O", 0.3315, 0.5505, 0.5128]]}, "definitions": "The barrier for holes is the channel's valence edge less the insulator's, and that for electrons is the insulator's conduction edge less the channel's. By our own rule, the glass's valence edge passes over one filled level for every 20 anions, which in oxides usually puts it 0.2 to 0.7 eV under the highest, and with nitrogen can put it further. Its conduction edge passes over up to as many empty levels that are spread over fewer than ten atoms.", "run_times": ["r²SCAN and HSE06 on the channel's crystal in our DFT code (8 atoms): 40 s on 16 vCPUs (AMD EPYC).", "melt, quench and vibrations of the glass with PET-MAD, 6 runs (105 atoms): 1,273 to 3,228 s each on 4 vCPUs (AMD EPYC, Intel Xeon).", "r²SCAN relaxation of the glass in our DFT code, 6 runs (105 atoms): 143 to 1,404 s each on 16 vCPUs (AMD EPYC, Intel Xeon).", "levels of the glass in our DFT code, once with HSE06 and twice with dielectric-dependent PBE0, 6 runs (105 atoms): 282 to 732 s each on 16 vCPUs (AMD EPYC).", "melt and quench of the insulator on the channel with PET-MAD, 10 runs (224 atoms): 685 to 1,403 s each on 16 vCPUs (AMD EPYC, Intel Xeon).", "r²SCAN relaxation of the stack in our DFT code, 10 runs (224 atoms): 160 to 587 s each on 16 vCPUs (AMD EPYC, Intel Xeon)."]}